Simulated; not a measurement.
{"material": "amorphous La₀.₇Si₀.₃O₁.₄₁N₀.₁₆ on GaN", "family": "amorphous insulators on GaN and silicon carbide", "design": {"channel": "GaN", "host": "La", "guest": "Si", "share": 0.3, "nitrogen": 0.1}, "what": "one periodic stack of amorphous La₀.₇Si₀.₃O₁.₄₁N₀.₁₆ and GaN(0001), with two interfaces", "formula": "Ga120La28H18N128O63Si12", "method": "Quenched from the melt with the learned potential PET-MAD, and partly relaxed in r²SCAN with the channel's inner planes held. The barriers use this stack's line-up, HSE06 edges for the channel, and dielectric-dependent PBE0 edges for the vibrating glass. The channel is two mirrored halves, whose backs are capped with hydrogen and face each other across a gap.", "check_against_measurements": {"summary": "Barriers for holes were compared with 18 photoemission values from three groups, mostly of simple oxides on GaN. A change of insulator within one group's values was 0.63 eV off, against 1.03 eV for predicting no change, but among the metal oxides alone it was hardly better than predicting no change. Barriers for electrons failed the same check (1.6 eV off, no better than no change), and oxynitrides, the interface's own dipole and the other properties are unchecked.", "properties": {"barrier for holes": {"bar": "missed, with an error in a change of 0.63 eV, where 0.5 was allowed and predicting no change gives 1.03", "least_change_taken_as_resolved": "0.65 eV"}}, "failed": {"barrier for electrons": "an error in a change of 1.63 eV, against a bar of 0.50 and 1.60 for predicting no change"}}, "known_limit": "Against 12 measured cases on GaN and SiC, ten of this method's conduction edges were within about 0.8 eV, as often high as low. MgO's was about 3 eV too low, and that of an oxide of Al and Ti 1.5 eV too high. So a change in the barrier for electrons between insulators was no better than predicting none.", "caveats": ["By our own rule, a cell is partly crystallised if its cations' strongest Bragg peak is over half a perfect crystal's. Glassy ones have 0.15 to 0.4 of it, and some lie between.", "The hybrid's gaps of these glasses can miss those of real films by about 2 eV either way. Silica's is 9.9 eV against a measured 8.9 (Afanas'ev and Stesmans, 2000), and MgO's barriers on GaN are 2.3 eV for holes and 0.1 for electrons, against a measured 1.2 and 2.8 (Supardan and colleagues, 2019)."], "against_photoemission": "This very pair wasn't compared. In the check's La₂O₃ on GaN, the barrier for holes is 0.97 eV below one group's measured value. Nitrogen moves the valence edge, and this design may miss by another amount.", "quench_ps": 13.8, "partly_crystallised": false, "strongest_bragg_peak_of_the_cations": 0.242, "barriers_ev": {"electrons": 2.021, "holes": 0.156}, "r2scan_gap_at_one_k_point_ev": 1.976, "largest_force_left_ev_angstrom": 0.307, "structure_from_learned_potential": {"lattice_angstrom": [[9.567, 5.524, 0.0], [-9.567, 5.524, 0.0], [0.0, 0.0, 46.887]], "sites_fractional": [["Ga", 0.0059, 0.5025, 0.5971], ["Ga", 0.1586, 0.8249, 0.5953], ["Ga", 0.9701, 0.9795, 0.5984], ["Ga", 0.1655, 0.3338, 0.5999], ["Ga", 0.3423, 0.6695, 0.5962], ["Ga", 0.3195, 0.1569, 0.5961], ["Ga", 0.5133, 0.4965, 0.5985], ["Ga", 0.6816, 0.8403, 0.5963], ["Ga", 0.496, 0.0048, 0.5995], ["Ga", 0.663, 0.3504, 0.5989], ["Ga", 0.8099, 0.6506, 0.6002], ["Ga", 0.8265, 0.168, 0.6004], ["N", 0.1721, 0.6662, 0.5833], ["N", 0.3266, 0.994, 0.5835], ["N", 0.1491, 0.1569, 0.5873], ["N", 0.3386, 0.4952, 0.5859], ["N", 0.5089, 0.8422, 0.5866], ["N", 0.4854, 0.3209, 0.5833], ["N", 0.6606, 0.6684, 0.5824], ["N", 0.8303, 0.0126, 0.5818], ["N", 0.6618, 0.176, 0.5873], ["N", 0.8405, 0.5017, 0.5842], ["N", 0.9871, 0.8215, 0.5858], ["N", 0.9988, 0.3316, 0.5859], ["Ga", 0.1669, 0.6661, 0.5421], ["Ga", 0.3333, 0.9996, 0.5423], ["Ga", 0.1636, 0.1657, 0.5437], ["Ga", 0.3345, 0.4985, 0.5435], ["Ga", 0.5021, 0.8354, 0.5434], ["Ga", 0.4986, 0.332, 0.5423], ["Ga", 0.6662, 0.6667, 0.5419], ["Ga", 0.8333, 0.0022, 0.5417], ["Ga", 0.6666, 0.1684, 0.5442], ["Ga", 0.8346, 0.5006, 0.5429], ["Ga", 0.9974, 0.8314, 0.5433], ["Ga", 0.9993, 0.3322, 0.5436], ["N", 0.0, 0.5, 0.5294], ["N", 0.1667, 0.8333, 0.5294], ["N", 0.0, 0.0, 0.5294], ["N", 0.1667, 0.3333, 0.5294], ["N", 0.3333, 0.6667, 0.5294], ["N", 0.3333, 0.1667, 0.5294], ["N", 0.5, 0.5, 0.5294], ["N", 0.6667, 0.8333, 0.5294], ["N", 0.5, 0.0, 0.5294], ["N", 0.6667, 0.3333, 0.5294], ["N", 0.8333, 0.6667, 0.5294], ["N", 0.8333, 0.1667, 0.5294], ["Ga", 0.0, 0.5, 0.4876], ["Ga", 0.1667, 0.8333, 0.4876], ["Ga", 0.0, 0.0, 0.4876], ["Ga", 0.1667, 0.3333, 0.4876], ["Ga", 0.3333, 0.6667, 0.4876], ["Ga", 0.3333, 0.1667, 0.4876], ["Ga", 0.5, 0.5, 0.4876], ["Ga", 0.6667, 0.8333, 0.4876], ["Ga", 0.5, 0.0, 0.4876], ["Ga", 0.6667, 0.3333, 0.4876], ["Ga", 0.8333, 0.6667, 0.4876], ["Ga", 0.8333, 0.1667, 0.4876], ["N", 0.1667, 0.6667, 0.474], ["N", 0.3333, 1.0, 0.474], ["N", 0.1667, 0.1667, 0.474], ["N", 0.3333, 0.5, 0.474], ["N", 0.5, 0.8333, 0.474], ["N", 0.5, 0.3333, 0.474], ["N", 0.6667, 0.6667, 0.474], ["N", 0.8333, 1.0, 0.474], ["N", 0.6667, 0.1667, 0.474], ["N", 0.8333, 0.5, 0.474], ["N", 0.0, 0.8333, 0.474], ["N", 1.0, 0.3333, 0.474], ["Ga", 0.1667, 0.6667, 0.4322], ["Ga", 0.3333, 1.0, 0.4322], ["Ga", 0.1667, 0.1667, 0.4322], ["Ga", 0.3333, 0.5, 0.4322], ["Ga", 0.5, 0.8333, 0.4322], ["Ga", 0.5, 0.3333, 0.4322], ["Ga", 0.6667, 0.6667, 0.4322], ["Ga", 0.8333, 1.0, 0.4322], ["Ga", 0.6667, 0.1667, 0.4322], ["Ga", 0.8333, 0.5, 0.4322], ["Ga", 0.0, 0.8333, 0.4322], ["Ga", 1.0, 0.3333, 0.4322], ["N", 0.0, 0.5, 0.4186], ["N", 0.1667, 0.8333, 0.4186], ["N", 0.0, 0.0, 0.4186], ["N", 0.1667, 0.3333, 0.4186], ["N", 0.3333, 0.6667, 0.4186], ["N", 0.3333, 0.1667, 0.4186], ["N", 0.5, 0.5, 0.4186], ["N", 0.6667, 0.8333, 0.4186], ["N", 0.5, 0.0, 0.4186], ["N", 0.6667, 0.3333, 0.4186], ["N", 0.8333, 0.6667, 0.4186], ["N", 0.8333, 0.1667, 0.4186], ["Ga", 0.0, 0.5, 0.3768], ["Ga", 0.1667, 0.8333, 0.3768], ["Ga", 0.0, 0.0, 0.3768], ["Ga", 0.1667, 0.3333, 0.3768], ["Ga", 0.3333, 0.6667, 0.3768], ["Ga", 0.3333, 0.1667, 0.3768], ["Ga", 0.5, 0.5, 0.3768], ["Ga", 0.6667, 0.8333, 0.3768], ["Ga", 0.5, 0.0, 0.3768], ["Ga", 0.6667, 0.3333, 0.3768], ["Ga", 0.8333, 0.6667, 0.3768], ["Ga", 0.8333, 0.1667, 0.3768], ["N", 0.1667, 0.6667, 0.3632], ["N", 0.3333, 1.0, 0.3632], ["N", 0.1667, 0.1667, 0.3632], ["N", 0.3333, 0.5, 0.3632], ["N", 0.5, 0.8333, 0.3632], ["N", 0.5, 0.3333, 0.3632], ["N", 0.6667, 0.6667, 0.3632], ["N", 0.8333, 1.0, 0.3632], ["N", 0.6667, 0.1667, 0.3632], ["N", 0.8333, 0.5, 0.3632], ["N", 0.0, 0.8333, 0.3632], ["N", 1.0, 0.3333, 0.3632], ["H", 0.3333, 1.0, 0.3414], ["H", 0.1667, 0.1667, 0.3414], ["H", 0.3333, 0.5, 0.3414], ["H", 0.5, 0.8333, 0.3414], ["H", 0.6667, 0.6667, 0.3414], ["H", 0.6667, 0.1667, 0.3414], ["H", 0.8333, 0.5, 0.3414], ["H", 0.0, 0.8333, 0.3414], ["H", 1.0, 0.3333, 0.3414], ["Ga", 0.0033, 0.5028, 0.9996], ["Ga", 0.1644, 0.8326, 0.0018], ["Ga", 0.0008, 0.9894, 0.0], ["Ga", 0.1596, 0.3229, 0.9999], ["Ga", 0.3327, 0.6659, 0.0007], ["Ga", 0.3368, 0.1695, 0.9963], ["Ga", 0.4959, 0.5028, 0.9981], ["Ga", 0.6713, 0.8335, 0.0028], ["Ga", 0.4994, 0.9998, 0.0079], ["Ga", 0.6678, 0.3327, 0.9997], ["Ga", 0.8244, 0.6572, 0.0009], ["Ga", 0.8323, 0.1611, 0.9994], ["N", 0.1698, 0.6689, 0.0147], ["N", 0.3326, 0.0021, 0.0131], ["N", 0.1686, 0.1598, 0.0129], ["N", 0.3267, 0.4961, 0.0128], ["N", 0.5006, 0.8323, 0.0136], ["N", 0.4999, 0.3357, 0.012], ["N", 0.6604, 0.6634, 0.0155], ["N", 0.838, 0.9996, 0.0141], ["N", 0.6675, 0.1651, 0.0141], ["N", 0.8338, 0.4952, 0.0141], ["N", 0.9955, 0.823, 0.0147], ["N", 0.9963, 0.3309, 0.0131], ["Ga", 0.1665, 0.6663, 0.0559], ["Ga", 0.3313, 0.0011, 0.0561], ["Ga", 0.1673, 0.1657, 0.0548], ["Ga", 0.3328, 0.4989, 0.055], ["Ga", 0.4999, 0.8313, 0.0566], ["Ga", 0.4998, 0.334, 0.0543], ["Ga", 0.6657, 0.6652, 0.0562], ["Ga", 0.8349, 0.0007, 0.0556], ["Ga", 0.6694, 0.169, 0.0563], ["Ga", 0.8339, 0.4997, 0.0554], ["Ga", 0.9987, 0.8318, 0.0559], ["Ga", 0.9999, 0.3335, 0.055], ["N", 0.0, 0.5, 0.069], ["N", 0.1667, 0.8333, 0.069], ["N", 0.0, 0.0, 0.069], ["N", 0.1667, 0.3333, 0.069], ["N", 0.3333, 0.6667, 0.069], ["N", 0.3333, 0.1667, 0.069], ["N", 0.5, 0.5, 0.069], ["N", 0.6667, 0.8333, 0.069], ["N", 0.5, 0.0, 0.069], ["N", 0.6667, 0.3333, 0.069], ["N", 0.8333, 0.6667, 0.069], ["N", 0.8333, 0.1667, 0.069], ["Ga", 0.0, 0.5, 0.1108], ["Ga", 0.1667, 0.8333, 0.1108], ["Ga", 0.0, 0.0, 0.1108], ["Ga", 0.1667, 0.3333, 0.1108], ["Ga", 0.3333, 0.6667, 0.1108], ["Ga", 0.3333, 0.1667, 0.1108], ["Ga", 0.5, 0.5, 0.1108], ["Ga", 0.6667, 0.8333, 0.1108], ["Ga", 0.5, 0.0, 0.1108], ["Ga", 0.6667, 0.3333, 0.1108], ["Ga", 0.8333, 0.6667, 0.1108], ["Ga", 0.8333, 0.1667, 0.1108], ["N", 0.1667, 0.6667, 0.1244], ["N", 0.3333, 1.0, 0.1244], ["N", 0.1667, 0.1667, 0.1244], ["N", 0.3333, 0.5, 0.1244], ["N", 0.5, 0.8333, 0.1244], ["N", 0.5, 0.3333, 0.1244], ["N", 0.6667, 0.6667, 0.1244], ["N", 0.8333, 1.0, 0.1244], ["N", 0.6667, 0.1667, 0.1244], ["N", 0.8333, 0.5, 0.1244], ["N", 0.0, 0.8333, 0.1244], ["N", 1.0, 0.3333, 0.1244], ["Ga", 0.1667, 0.6667, 0.1662], ["Ga", 0.3333, 1.0, 0.1662], ["Ga", 0.1667, 0.1667, 0.1662], ["Ga", 0.3333, 0.5, 0.1662], ["Ga", 0.5, 0.8333, 0.1662], ["Ga", 0.5, 0.3333, 0.1662], ["Ga", 0.6667, 0.6667, 0.1662], ["Ga", 0.8333, 1.0, 0.1662], ["Ga", 0.6667, 0.1667, 0.1662], ["Ga", 0.8333, 0.5, 0.1662], ["Ga", 0.0, 0.8333, 0.1662], ["Ga", 1.0, 0.3333, 0.1662], ["N", 0.0, 0.5, 0.1798], ["N", 0.1667, 0.8333, 0.1798], ["N", 0.0, 0.0, 0.1798], ["N", 0.1667, 0.3333, 0.1798], ["N", 0.3333, 0.6667, 0.1798], ["N", 0.3333, 0.1667, 0.1798], ["N", 0.5, 0.5, 0.1798], ["N", 0.6667, 0.8333, 0.1798], ["N", 0.5, 0.0, 0.1798], ["N", 0.6667, 0.3333, 0.1798], ["N", 0.8333, 0.6667, 0.1798], ["N", 0.8333, 0.1667, 0.1798], ["Ga", 0.0, 0.5, 0.2216], ["Ga", 0.1667, 0.8333, 0.2216], ["Ga", 0.0, 0.0, 0.2216], ["Ga", 0.1667, 0.3333, 0.2216], ["Ga", 0.3333, 0.6667, 0.2216], ["Ga", 0.3333, 0.1667, 0.2216], ["Ga", 0.5, 0.5, 0.2216], ["Ga", 0.6667, 0.8333, 0.2216], ["Ga", 0.5, 0.0, 0.2216], ["Ga", 0.6667, 0.3333, 0.2216], ["Ga", 0.8333, 0.6667, 0.2216], ["Ga", 0.8333, 0.1667, 0.2216], ["N", 0.1667, 0.6667, 0.2352], ["N", 0.3333, 1.0, 0.2352], ["N", 0.1667, 0.1667, 0.2352], ["N", 0.3333, 0.5, 0.2352], ["N", 0.5, 0.8333, 0.2352], ["N", 0.5, 0.3333, 0.2352], ["N", 0.6667, 0.6667, 0.2352], ["N", 0.8333, 1.0, 0.2352], ["N", 0.6667, 0.1667, 0.2352], ["N", 0.8333, 0.5, 0.2352], ["N", 0.0, 0.8333, 0.2352], ["N", 1.0, 0.3333, 0.2352], ["H", 0.3333, 1.0, 0.257], ["H", 0.1667, 0.1667, 0.257], ["H", 0.3333, 0.5, 0.257], ["H", 0.5, 0.8333, 0.257], ["H", 0.6667, 0.6667, 0.257], ["H", 0.6667, 0.1667, 0.257], ["H", 0.8333, 0.5, 0.257], ["H", 0.0, 0.8333, 0.257], ["H", 1.0, 0.3333, 0.257], ["Si", 0.2684, 0.309, 0.8702], ["La", 0.3763, 0.7279, 0.7233], ["O", 0.5292, 0.8653, 0.6879], ["O", 0.482, 0.8141, 0.7769], ["N", 0.4912, 0.5352, 0.9573], ["O", 0.8844, 0.5383, 0.789], ["O", 0.6932, 0.7095, 0.9164], ["O", 0.1849, 0.5581, 0.6817], ["Si", 0.7997, 0.739, 0.7196], ["O", 0.1704, 0.724, 0.7231], ["N", 0.2699, 0.6568, 0.82], ["La", 0.9445, 0.7293, 0.9293], ["O", 0.3756, 0.1353, 0.7741], ["La", 0.7526, 0.9314, 0.6713], ["N", 0.0352, 0.5389, 0.9597], ["N", 0.1349, 0.1402, 0.8624], ["La", 0.862, 0.3388, 0.9339], ["O", 0.4292, 0.9439, 0.818], ["O", 0.7597, 0.1124, 0.8234], ["O", 0.7047, 0.6019, 0.7391], ["N", 0.7744, 0.6304, 0.9624], ["Si", 0.1797, 0.688, 0.95], ["La", 0.8867, 0.4361, 0.7475], ["Si", 0.4229, 0.7942, 0.8104], ["O", 0.5019, 0.2334, 0.8878], ["O", 0.9657, 0.7927, 0.7196], ["O", 0.9077, 0.8604, 0.8591], ["La", 0.6682, 0.7604, 0.7797], ["O", 0.0486, 0.5182, 0.6365], ["O", 0.2337, 0.5429, 0.7571], ["La", 0.5547, 0.3815, 0.9321], ["O", 0.7465, 0.0093, 0.8909], ["O", 0.805, 0.1409, 0.6394], ["O", 0.3149, 0.3203, 0.9041], ["O", 0.1843, 0.2919, 0.7623], ["O", 0.7698, 0.8633, 0.7306], ["O", 0.1415, 0.292, 0.9613], ["O", 0.7635, 0.1389, 0.7032], ["Si", 0.6566, 0.6742, 0.9509], ["Si", 0.8187, 0.4612, 0.8752], ["La", 0.6569, 0.7158, 0.8617], ["O", 0.0371, 0.3427, 0.7248], ["N", 0.6598, 0.4942, 0.6256], ["Si", 0.297, 0.9823, 0.647], ["O", 0.2013, 0.4121, 0.863], ["La", 0.5664, 0.0893, 0.7756], ["O", 0.4812, 0.495, 0.7821], ["O", 0.6858, 0.4678, 0.8594], ["O", 0.6718, 0.8221, 0.9631], ["O", 0.8184, 0.1386, 0.9602], ["La", 0.2633, 0.4473, 0.8043], ["La", 0.195, 0.9284, 0.7447], ["O", 0.435, 0.9731, 0.7351], ["La", 0.6629, 0.4774, 0.6764], ["La", 0.5624, 0.8658, 0.9214], ["O", 0.8035, 0.4997, 0.9083], ["La", 0.967, 0.0884, 0.9329], ["O", 0.0008, 0.9508, 0.962], ["O", 0.3669, 0.172, 0.957], ["O", 0.9886, 0.1094, 0.6847], ["O", 0.8636, 0.0047, 0.7856], ["La", 0.9822, 0.7243, 0.8209], ["O", 0.2884, 0.1191, 0.6357], ["O", 0.6494, 0.3172, 0.7572], ["La", 0.6485, 0.4411, 0.7998], ["O", 0.9675, 0.57, 0.8615], ["Si", 0.1928, 0.4052, 0.7386], ["O", 0.2715, 0.9741, 0.681], ["Si", 0.5256, 0.3159, 0.8572], ["O", 0.7421, 0.6762, 0.8166], ["N", 0.407, 0.3633, 0.8478], ["O", 0.6708, 0.3109, 0.9608], ["Si", 0.1996, 0.5329, 0.6484], ["O", 0.3389, 0.6576, 0.6351], ["La", 0.9564, 0.0991, 0.7366], ["O", 0.0649, 0.9551, 0.9054], ["O", 0.1726, 0.7041, 0.9157], ["O", 0.5545, 0.7911, 0.8278], ["O", 0.7937, 0.3038, 0.8764], ["O", 0.31, 0.4252, 0.7149], ["La", 0.5376, 0.0762, 0.6928], ["O", 0.4395, 0.6836, 0.8908], ["La", 0.9374, 0.3018, 0.6755], ["Si", 0.874, 0.1478, 0.7981], ["O", 0.1895, 0.1169, 0.7247], ["O", 0.1671, 0.9112, 0.8577], ["O", 0.4434, 0.9586, 0.8999], ["O", 0.1825, 0.8317, 0.9613], ["O", 0.178, 0.3744, 0.6411], ["La", 0.2604, 0.4641, 0.9303], ["O", 0.7495, 0.7118, 0.6861], ["O", 0.8594, 0.4705, 0.6924], ["O", 0.0224, 0.2591, 0.8127], ["O", 0.1684, 0.8356, 0.6352], ["N", 0.5437, 0.2254, 0.8302], ["La", 0.2287, 0.2009, 0.6802], ["O", 0.0252, 0.3032, 0.9095], ["O", 0.4527, 0.0097, 0.6387], ["O", 0.327, 0.6944, 0.9599], ["O", 0.8346, 0.212, 0.7704], ["La", 0.2859, 0.086, 0.819], ["La", 0.5876, 0.0694, 0.8587], ["La", 0.2337, 0.6512, 0.8685], ["O", 0.4772, 0.2826, 0.6947], ["La", 0.3043, 0.031, 0.9179], ["O", 0.1191, 0.9, 0.7921], ["Si", 0.0648, 0.9677, 0.8703], ["La", 0.0615, 0.6968, 0.6821], ["O", 0.8172, 0.8658, 0.6263], ["La", 0.4252, 0.3226, 0.7433], ["La", 0.9505, 0.2148, 0.862]]}, "structure_after_r2scan": {"lattice_angstrom": [[9.567, 5.524, 0.0], [-9.567, 5.524, 0.0], [0.0, 0.0, 46.887]], "sites_fractional": [["Ga", 0.0071, 0.5045, 0.5974], ["Ga", 0.1608, 0.8272, 0.5959], ["Ga", 0.9732, 0.9815, 0.5982], ["Ga", 0.1672, 0.3362, 0.6001], ["Ga", 0.3433, 0.6713, 0.596], ["Ga", 0.3215, 0.159, 0.5966], ["Ga", 0.5138, 0.498, 0.5986], ["Ga", 0.682, 0.8409, 0.596], ["Ga", 0.4978, 0.0065, 0.5993], ["Ga", 0.6642, 0.3534, 0.5991], ["Ga", 0.8104, 0.6548, 0.6009], ["Ga", 0.8281, 0.1692, 0.6009], ["N", 0.1733, 0.6684, 0.5833], ["N", 0.3282, 0.9962, 0.5836], ["N", 0.1515, 0.1593, 0.5873], ["N", 0.3394, 0.4972, 0.5856], ["N", 0.51, 0.8438, 0.5862], ["N", 0.4865, 0.3224, 0.5833], ["N", 0.6611, 0.6692, 0.5821], ["N", 0.8319, 0.0138, 0.582], ["N", 0.6637, 0.1777, 0.5873], ["N", 0.8419, 0.5044, 0.5844], ["N", 0.9901, 0.8237, 0.5856], ["N", 0.0001, 0.3333, 0.5859], ["Ga", 0.1669, 0.6665, 0.5423], ["Ga", 0.3333, 0.9998, 0.5425], ["Ga", 0.1637, 0.1659, 0.544], ["Ga", 0.3347, 0.4986, 0.5436], ["Ga", 0.5023, 0.8357, 0.5435], ["Ga", 0.4986, 0.3321, 0.5424], ["Ga", 0.6663, 0.6666, 0.5419], ["Ga", 0.8335, 0.0025, 0.5419], ["Ga", 0.667, 0.169, 0.5445], ["Ga", 0.8349, 0.501, 0.5432], ["Ga", 0.9975, 0.8312, 0.5435], ["Ga", 0.9994, 0.3324, 0.5439], ["N", 0.0, 0.5, 0.5294], ["N", 0.1667, 0.8333, 0.5294], ["N", 0.0, 0.0, 0.5294], ["N", 0.1667, 0.3333, 0.5294], ["N", 0.3333, 0.6667, 0.5294], ["N", 0.3333, 0.1667, 0.5294], ["N", 0.5, 0.5, 0.5294], ["N", 0.6667, 0.8333, 0.5294], ["N", 0.5, 0.0, 0.5294], ["N", 0.6667, 0.3333, 0.5294], ["N", 0.8333, 0.6667, 0.5294], ["N", 0.8333, 0.1667, 0.5294], ["Ga", 0.0, 0.5, 0.4876], ["Ga", 0.1667, 0.8333, 0.4876], ["Ga", 0.0, 0.0, 0.4876], ["Ga", 0.1667, 0.3333, 0.4876], ["Ga", 0.3333, 0.6667, 0.4876], ["Ga", 0.3333, 0.1667, 0.4876], ["Ga", 0.5, 0.5, 0.4876], ["Ga", 0.6667, 0.8333, 0.4876], ["Ga", 0.5, 0.0, 0.4876], ["Ga", 0.6667, 0.3333, 0.4876], ["Ga", 0.8333, 0.6667, 0.4876], ["Ga", 0.8333, 0.1667, 0.4876], ["N", 0.1667, 0.6667, 0.474], ["N", 0.3333, 1.0, 0.474], ["N", 0.1667, 0.1667, 0.474], ["N", 0.3333, 0.5, 0.474], ["N", 0.5, 0.8333, 0.474], ["N", 0.5, 0.3333, 0.474], ["N", 0.6667, 0.6667, 0.474], ["N", 0.8333, 1.0, 0.474], ["N", 0.6667, 0.1667, 0.474], ["N", 0.8333, 0.5, 0.474], ["N", 0.0, 0.8333, 0.474], ["N", 1.0, 0.3333, 0.474], ["Ga", 0.1667, 0.6667, 0.4322], ["Ga", 0.3333, 1.0, 0.4322], ["Ga", 0.1667, 0.1667, 0.4322], ["Ga", 0.3333, 0.5, 0.4322], ["Ga", 0.5, 0.8333, 0.4322], ["Ga", 0.5, 0.3333, 0.4322], ["Ga", 0.6667, 0.6667, 0.4322], ["Ga", 0.8333, 1.0, 0.4322], ["Ga", 0.6667, 0.1667, 0.4322], ["Ga", 0.8333, 0.5, 0.4322], ["Ga", 0.0, 0.8333, 0.4322], ["Ga", 1.0, 0.3333, 0.4322], ["N", 0.0, 0.5, 0.4186], ["N", 0.1667, 0.8333, 0.4186], ["N", 0.0, 0.0, 0.4186], ["N", 0.1667, 0.3333, 0.4186], ["N", 0.3333, 0.6667, 0.4186], ["N", 0.3333, 0.1667, 0.4186], ["N", 0.5, 0.5, 0.4186], ["N", 0.6667, 0.8333, 0.4186], ["N", 0.5, 0.0, 0.4186], ["N", 0.6667, 0.3333, 0.4186], ["N", 0.8333, 0.6667, 0.4186], ["N", 0.8333, 0.1667, 0.4186], ["Ga", 0.0, 0.5, 0.3768], ["Ga", 0.1667, 0.8333, 0.3768], ["Ga", 0.0, 0.0, 0.3768], ["Ga", 0.1667, 0.3333, 0.3768], ["Ga", 0.3333, 0.6667, 0.3768], ["Ga", 0.3333, 0.1667, 0.3768], ["Ga", 0.5, 0.5, 0.3768], ["Ga", 0.6667, 0.8333, 0.3768], ["Ga", 0.5, 0.0, 0.3768], ["Ga", 0.6667, 0.3333, 0.3768], ["Ga", 0.8333, 0.6667, 0.3768], ["Ga", 0.8333, 0.1667, 0.3768], ["N", 0.1667, 0.6667, 0.3632], ["N", 0.3333, 1.0, 0.3632], ["N", 0.1667, 0.1667, 0.3632], ["N", 0.3333, 0.5, 0.3632], ["N", 0.5, 0.8333, 0.3632], ["N", 0.5, 0.3333, 0.3632], ["N", 0.6667, 0.6667, 0.3632], ["N", 0.8333, 1.0, 0.3632], ["N", 0.6667, 0.1667, 0.3632], ["N", 0.8333, 0.5, 0.3632], ["N", 0.0, 0.8333, 0.3632], ["N", 1.0, 0.3333, 0.3632], ["H", 0.3333, 1.0, 0.3414], ["H", 0.1667, 0.1667, 0.3414], ["H", 0.3333, 0.5, 0.3414], ["H", 0.5, 0.8333, 0.3414], ["H", 0.6667, 0.6667, 0.3414], ["H", 0.6667, 0.1667, 0.3414], ["H", 0.8333, 0.5, 0.3414], ["H", 0.0, 0.8333, 0.3414], ["H", 1.0, 0.3333, 0.3414], ["Ga", 0.0062, 0.5064, 0.9992], ["Ga", 0.1667, 0.8355, 0.0023], ["Ga", 0.9977, 0.9894, 0.9989], ["Ga", 0.1673, 0.332, 0.0005], ["Ga", 0.335, 0.6693, 0.0014], ["Ga", 0.3368, 0.1705, 0.9957], ["Ga", 0.499, 0.5051, 0.9977], ["Ga", 0.6714, 0.8338, 0.0031], ["Ga", 0.5017, 0.0019, 0.0081], ["Ga", 0.67, 0.3321, 0.999], ["Ga", 0.8269, 0.6585, 0.0007], ["Ga", 0.8372, 0.1604, 0.9973], ["N", 0.1713, 0.6712, 0.0152], ["N", 0.3352, 0.0051, 0.0135], ["N", 0.1679, 0.1618, 0.0123], ["N", 0.3333, 0.5021, 0.0137], ["N", 0.5023, 0.8345, 0.0145], ["N", 0.5016, 0.336, 0.0116], ["N", 0.663, 0.6645, 0.0156], ["N", 0.8379, 0.0, 0.0141], ["N", 0.6722, 0.1656, 0.0136], ["N", 0.8351, 0.4957, 0.014], ["N", 0.9975, 0.8261, 0.0145], ["N", 0.9989, 0.3328, 0.0125], ["Ga", 0.1664, 0.6664, 0.056], ["Ga", 0.3316, 0.0015, 0.0559], ["Ga", 0.167, 0.1655, 0.0542], ["Ga", 0.3338, 0.4998, 0.0552], ["Ga", 0.5001, 0.8316, 0.0566], ["Ga", 0.5, 0.3342, 0.0538], ["Ga", 0.6658, 0.6651, 0.056], ["Ga", 0.8351, 0.0012, 0.0553], ["Ga", 0.6705, 0.1694, 0.0557], ["Ga", 0.834, 0.4997, 0.055], ["Ga", 0.9985, 0.8323, 0.0555], ["Ga", 0.9997, 0.3335, 0.0544], ["N", 0.0, 0.5, 0.069], ["N", 0.1667, 0.8333, 0.069], ["N", 0.0, 0.0, 0.069], ["N", 0.1667, 0.3333, 0.069], ["N", 0.3333, 0.6667, 0.069], ["N", 0.3333, 0.1667, 0.069], ["N", 0.5, 0.5, 0.069], ["N", 0.6667, 0.8333, 0.069], ["N", 0.5, 0.0, 0.069], ["N", 0.6667, 0.3333, 0.069], ["N", 0.8333, 0.6667, 0.069], ["N", 0.8333, 0.1667, 0.069], ["Ga", 0.0, 0.5, 0.1108], ["Ga", 0.1667, 0.8333, 0.1108], ["Ga", 0.0, 0.0, 0.1108], ["Ga", 0.1667, 0.3333, 0.1108], ["Ga", 0.3333, 0.6667, 0.1108], ["Ga", 0.3333, 0.1667, 0.1108], ["Ga", 0.5, 0.5, 0.1108], ["Ga", 0.6667, 0.8333, 0.1108], ["Ga", 0.5, 0.0, 0.1108], ["Ga", 0.6667, 0.3333, 0.1108], ["Ga", 0.8333, 0.6667, 0.1108], ["Ga", 0.8333, 0.1667, 0.1108], ["N", 0.1667, 0.6667, 0.1244], ["N", 0.3333, 1.0, 0.1244], ["N", 0.1667, 0.1667, 0.1244], ["N", 0.3333, 0.5, 0.1244], ["N", 0.5, 0.8333, 0.1244], ["N", 0.5, 0.3333, 0.1244], ["N", 0.6667, 0.6667, 0.1244], ["N", 0.8333, 1.0, 0.1244], ["N", 0.6667, 0.1667, 0.1244], ["N", 0.8333, 0.5, 0.1244], ["N", 0.0, 0.8333, 0.1244], ["N", 1.0, 0.3333, 0.1244], ["Ga", 0.1667, 0.6667, 0.1662], ["Ga", 0.3333, 1.0, 0.1662], ["Ga", 0.1667, 0.1667, 0.1662], ["Ga", 0.3333, 0.5, 0.1662], ["Ga", 0.5, 0.8333, 0.1662], ["Ga", 0.5, 0.3333, 0.1662], ["Ga", 0.6667, 0.6667, 0.1662], ["Ga", 0.8333, 1.0, 0.1662], ["Ga", 0.6667, 0.1667, 0.1662], ["Ga", 0.8333, 0.5, 0.1662], ["Ga", 0.0, 0.8333, 0.1662], ["Ga", 1.0, 0.3333, 0.1662], ["N", 0.0, 0.5, 0.1798], ["N", 0.1667, 0.8333, 0.1798], ["N", 0.0, 0.0, 0.1798], ["N", 0.1667, 0.3333, 0.1798], ["N", 0.3333, 0.6667, 0.1798], ["N", 0.3333, 0.1667, 0.1798], ["N", 0.5, 0.5, 0.1798], ["N", 0.6667, 0.8333, 0.1798], ["N", 0.5, 0.0, 0.1798], ["N", 0.6667, 0.3333, 0.1798], ["N", 0.8333, 0.6667, 0.1798], ["N", 0.8333, 0.1667, 0.1798], ["Ga", 0.0, 0.5, 0.2216], ["Ga", 0.1667, 0.8333, 0.2216], ["Ga", 0.0, 0.0, 0.2216], ["Ga", 0.1667, 0.3333, 0.2216], ["Ga", 0.3333, 0.6667, 0.2216], ["Ga", 0.3333, 0.1667, 0.2216], ["Ga", 0.5, 0.5, 0.2216], ["Ga", 0.6667, 0.8333, 0.2216], ["Ga", 0.5, 0.0, 0.2216], ["Ga", 0.6667, 0.3333, 0.2216], ["Ga", 0.8333, 0.6667, 0.2216], ["Ga", 0.8333, 0.1667, 0.2216], ["N", 0.1667, 0.6667, 0.2352], ["N", 0.3333, 1.0, 0.2352], ["N", 0.1667, 0.1667, 0.2352], ["N", 0.3333, 0.5, 0.2352], ["N", 0.5, 0.8333, 0.2352], ["N", 0.5, 0.3333, 0.2352], ["N", 0.6667, 0.6667, 0.2352], ["N", 0.8333, 1.0, 0.2352], ["N", 0.6667, 0.1667, 0.2352], ["N", 0.8333, 0.5, 0.2352], ["N", 0.0, 0.8333, 0.2352], ["N", 1.0, 0.3333, 0.2352], ["H", 0.3333, 1.0, 0.257], ["H", 0.1667, 0.1667, 0.257], ["H", 0.3333, 0.5, 0.257], ["H", 0.5, 0.8333, 0.257], ["H", 0.6667, 0.6667, 0.257], ["H", 0.6667, 0.1667, 0.257], ["H", 0.8333, 0.5, 0.257], ["H", 0.0, 0.8333, 0.257], ["H", 1.0, 0.3333, 0.257], ["Si", 0.2787, 0.316, 0.8715], ["La", 0.3926, 0.7266, 0.7232], ["O", 0.5472, 0.8608, 0.6867], ["O", 0.4953, 0.7978, 0.7748], ["N", 0.5, 0.5372, 0.9569], ["O", 0.927, 0.5614, 0.7915], ["O", 0.711, 0.7259, 0.9172], ["O", 0.193, 0.5618, 0.6815], ["Si", 0.8205, 0.7364, 0.7183], ["O", 0.1883, 0.7302, 0.7234], ["N", 0.2947, 0.679, 0.8211], ["La", 0.9506, 0.7449, 0.9286], ["O", 0.4101, 0.155, 0.7709], ["La", 0.7761, 0.9312, 0.6714], ["N", 0.0393, 0.5481, 0.9597], ["N", 0.1341, 0.1508, 0.8668], ["La", 0.8773, 0.3433, 0.9341], ["O", 0.4606, 0.964, 0.8109], ["O", 0.7899, 0.148, 0.8202], ["O", 0.686, 0.5854, 0.7264], ["N", 0.7816, 0.6356, 0.9624], ["Si", 0.1844, 0.6967, 0.9509], ["La", 0.9498, 0.4774, 0.7499], ["Si", 0.4455, 0.8079, 0.808], ["O", 0.5076, 0.2321, 0.8891], ["O", 0.9699, 0.767, 0.7304], ["O", 0.9479, 0.855, 0.8657], ["La", 0.6948, 0.7735, 0.781], ["O", 0.0526, 0.5223, 0.6365], ["O", 0.2184, 0.5367, 0.7583], ["La", 0.5602, 0.3818, 0.9321], ["O", 0.7613, 0.9943, 0.8806], ["O", 0.8085, 0.1429, 0.6398], ["O", 0.3239, 0.3319, 0.9056], ["O", 0.2324, 0.3114, 0.764], ["O", 0.7859, 0.8586, 0.728], ["O", 0.1813, 0.3329, 0.9621], ["O", 0.782, 0.1312, 0.7039], ["Si", 0.6637, 0.6788, 0.9511], ["Si", 0.8296, 0.4654, 0.8766], ["La", 0.7024, 0.7576, 0.8618], ["O", 0.0734, 0.3364, 0.7219], ["N", 0.6596, 0.4965, 0.6257], ["Si", 0.3024, 0.9873, 0.6475], ["O", 0.2249, 0.4298, 0.8633], ["La", 0.6036, 0.1171, 0.7718], ["O", 0.5275, 0.5216, 0.7845], ["O", 0.6933, 0.471, 0.8619], ["O", 0.6635, 0.8182, 0.964], ["O", 0.8418, 0.1415, 0.9581], ["La", 0.2914, 0.4672, 0.8061], ["La", 0.2241, 0.9439, 0.7448], ["O", 0.4628, 0.9803, 0.7336], ["La", 0.685, 0.483, 0.6776], ["La", 0.6223, 0.9013, 0.9193], ["O", 0.8192, 0.5086, 0.9095], ["La", 0.0686, 0.1445, 0.9328], ["O", 0.9904, 0.9541, 0.9608], ["O", 0.3587, 0.1691, 0.9564], ["O", 0.0056, 0.1094, 0.6816], ["O", 0.8835, 0.0218, 0.7847], ["La", 0.026, 0.7451, 0.8231], ["O", 0.2947, 0.1246, 0.6362], ["O", 0.6948, 0.3529, 0.7599], ["La", 0.6929, 0.4601, 0.8041], ["O", 0.9777, 0.5664, 0.8615], ["Si", 0.2183, 0.4113, 0.7403], ["O", 0.2841, 0.98, 0.6817], ["Si", 0.5354, 0.3166, 0.8584], ["O", 0.7847, 0.7047, 0.8182], ["N", 0.4101, 0.3536, 0.8484], ["O", 0.6713, 0.3012, 0.9606], ["Si", 0.2044, 0.5383, 0.6482], ["O", 0.343, 0.663, 0.6346], ["La", 0.9687, 0.0996, 0.7356], ["O", 0.119, 0.9738, 0.9076], ["O", 0.1928, 0.7228, 0.9166], ["O", 0.5807, 0.8156, 0.8267], ["O", 0.799, 0.3046, 0.8786], ["O", 0.351, 0.4651, 0.7185], ["La", 0.5568, 0.0712, 0.6904], ["O", 0.4629, 0.6909, 0.8946], ["La", 0.952, 0.3045, 0.6763], ["Si", 0.9076, 0.172, 0.7966], ["O", 0.1886, 0.116, 0.7241], ["O", 0.2152, 0.9497, 0.8574], ["O", 0.4682, 0.9459, 0.8941], ["O", 0.1855, 0.8392, 0.9623], ["O", 0.1842, 0.3801, 0.6407], ["La", 0.297, 0.506, 0.9282], ["O", 0.8334, 0.7363, 0.6831], ["O", 0.8808, 0.4741, 0.6929], ["O", 0.056, 0.2732, 0.8124], ["O", 0.1719, 0.8418, 0.6356], ["N", 0.5622, 0.2377, 0.8304], ["La", 0.2477, 0.2123, 0.6819], ["O", 0.0447, 0.3215, 0.9096], ["O", 0.4563, 0.0122, 0.6383], ["O", 0.3311, 0.7045, 0.9618], ["O", 0.8814, 0.2415, 0.768], ["La", 0.3129, 0.1159, 0.8156], ["La", 0.606, 0.0725, 0.8534], ["La", 0.2786, 0.6866, 0.8699], ["O", 0.4971, 0.2897, 0.6951], ["La", 0.338, 0.0157, 0.9185], ["O", 0.15, 0.9177, 0.792], ["Si", 0.1026, 0.9868, 0.8726], ["La", 0.0709, 0.7048, 0.6836], ["O", 0.8184, 0.8596, 0.6253], ["La", 0.4759, 0.3616, 0.7441], ["La", 0.9729, 0.2443, 0.8616]]}, "definitions": "The barrier for holes is the channel's valence edge less the insulator's, and that for electrons is the insulator's conduction edge less the channel's. By our own rule, the glass's valence edge passes over one filled level for every 20 anions, which in oxides usually puts it 0.2 to 0.7 eV under the highest, and with nitrogen can put it further. Its conduction edge passes over up to as many empty levels that are spread over fewer than ten atoms.", "run_times": ["r²SCAN and HSE06 on the channel's crystal (4 atoms): 11 s on 16 vCPUs (Intel Xeon).", "melt, quench and vibrations of the glass with PET-MAD, 6 runs (103 atoms): 1,411 to 2,425 s each on 4 vCPUs (AMD EPYC).", "r²SCAN relaxation of the glass in the DFT code, 6 runs (103 atoms): 121 to 479 s each on 16 vCPUs (AMD EPYC).", "levels of the glass in the DFT code, once with HSE06 and twice with dielectric-dependent PBE0, 6 runs (103 atoms): 259 to 692 s each on 16 vCPUs (AMD EPYC, Intel Xeon).", "melt and quench of the insulator on the channel with PET-MAD, 10 runs (279 atoms): 893 to 1,565 s each on 16 vCPUs (AMD EPYC, Intel Xeon).", "r²SCAN relaxation of the stack in the DFT code, 10 runs (369 atoms): 496 to 1,208 s each on 16 vCPUs (AMD EPYC, Intel Xeon)."]}